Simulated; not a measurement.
{"formula": "Sr2GaSbTe5", "space_group": "Cmc2_1", "property": "orbital make-up of the electronic states", "method": {"name": "r²SCAN+rVV10, with Löwdin's projections of the states", "program": "our DFT code", "known_error": "In our tests on 61 crystals, our DFT code and VASP agreed within 0.05 eV on a centre and 1 point on a share nine times in ten, but another choice of orbitals often changes a share by 10 to 60% of itself, and typically moves a centre by 0.1 eV, or by 0.3 for an early metal's d and 0.7 for a metal's p."}, "notes": ["Our DFT code projects the states on free atoms' orbitals, made orthogonal by Löwdin's method, and our own script averages over energy, so counts and shares are approximate.", "A shell's centre is the mean energy of the middle 80% of its filled states, over all its element's atoms, and its marks are the means around their 10% and 90% points. Its count includes its share of the bonds, so a formally empty shell has one too.", "Energies are from the valence-band top, and states are counted down to −17 eV. A shell may have gaps between its marks, so its centre is a mean and needn't be a level. Weight in a distant band can pull a mark far out, and the centre too.", "The shares of the highest filled and the lowest empty state are means over any states that are degenerate with them. Those within 0.3 eV can differ, since a flatter band nearby can outweigh that state.", "The rest of the states lies in shells that aren't named, such as most elements' outer s, or in no orbital, as between the atoms. Most metals' empty p shells aren't projected on, so their neighbours' counts and shares take in part of that weight.", "The empty d shell of Sr is projected on for the shares, and not for the counts.", "The d shell of Sr is wide enough to take in part of the neighbours' states, so its weight in the filled states can be too high.", "These states are calculated without spin–orbit coupling, which would split Sb 5p and Te 5p.", "The remaining notes are on the crystal's structure and ground state.", "Without spin–orbit coupling, a narrow gap in r²SCAN+rVV10 of a compound of Sb, Te, Hg or Tl can be too wide as well as too narrow."], "values": {"filled_shells": {"Ga 4s": {"electrons_per_atom": 1.2, "centre_eV": -7.0, "lower_mark_eV": -11.8, "upper_mark_eV": -4.0}, "Ga 4p": {"electrons_per_atom": 1.9, "centre_eV": null, "lower_mark_eV": null, "upper_mark_eV": -1.5}, "Sb 5s": {"electrons_per_atom": 1.9, "centre_eV": -8.62, "lower_mark_eV": -12.2, "upper_mark_eV": -1.2}, "Sb 5p": {"electrons_per_atom": 2.6, "centre_eV": null, "lower_mark_eV": null, "upper_mark_eV": -1.8}, "Te 5s": {"electrons_per_atom": 1.8, "centre_eV": -10.81, "lower_mark_eV": -11.9, "upper_mark_eV": -7.6}, "Te 5p": {"electrons_per_atom": 4.7, "centre_eV": -2.21, "lower_mark_eV": -4.5, "upper_mark_eV": -0.9}}, "shares_within_0.3_eV_of_the_valence_band_top_percent": {"Te 5p": 74, "Sb 5s": 12, "Sr 4d": 5, "Sb 5p": 4, "Ga 4p": 2, "Te 5s": 1, "the rest": 2}, "shares_within_0.3_eV_of_the_conduction_band_bottom_percent": {"Te 5p": 37, "Ga 4s": 27, "Ga 4p": 9, "Te 5s": 8, "Sb 5p": 7, "Sr 4d": 5, "Sb 5s": 1, "the rest": 5}, "shares_of_the_highest_filled_state_percent": {"Te 5p": 74, "Sb 5s": 14, "Sr 4d": 4, "Sb 5p": 3, "Ga 4p": 2, "Te 5s": 1, "the rest": 2}, "shares_of_the_lowest_empty_state_percent": {"Te 5p": 35, "Ga 4s": 32, "Te 5s": 10, "Ga 4p": 8, "Sr 4d": 5, "Sb 5p": 5, "Sb 5s": 1, "the rest": 5}}, "structure": {"cell": {"a": 4.377, "b": 19.837, "c": 13.618}, "sites": [["Sr", "4a", 0, 0.1121, 0], ["Sr", "4a", 0, 0.1256, 0.3669], ["Ga", "4a", 0, 0.4371, 0.2471], ["Sb", "4a", 0, 0.211, 0.6586], ["Te", "4a", 0, 0.0448, 0.6359], ["Te", "4a", 0, 0.2824, 0.0071], ["Te", "4a", 0, 0.3122, 0.3202], ["Te", "4a", 0, 0.3556, 0.6813], ["Te", "4a", 0, 0.4971, 0.911]], "relaxed_in": "r²SCAN+rVV10", "starting_structure": "a calculated one from the Alexandria database"}, "ground_state": {"method": "r²SCAN+rVV10", "program": "our DFT code", "energy_above_hull_meV_per_atom": 15, "magnetic_order": "none"}, "notes_on_the_results": {"notes": ["Part of Ga 4p lies far down, among the s bands, which pull its lower mark down to −11.2 eV, and can pull its centre too, which comes out at −4.95 eV, so neither is given as a value.", "Part of Sb 5p lies far down, among the s bands, which pull its lower mark down to −9.3 eV, and can pull its centre too, which comes out at −3.94 eV, so neither is given as a value."]}, "run_times": {"this_property": ["Our DFT code, r²SCAN+rVV10 single point with density of states, 2 runs (18 atoms, 147 k-points, 676-point k-mesh for the density of states): 4.0 to 4.2 min each on 16 vCPUs (AMD EPYC).", "Of these, the runs added for the analysis of the shells (methods run: r²SCAN+rVV10) used 63 vCPU-minutes.", "Of these, the runs added for the analysis of the band edges (methods run: r²SCAN+rVV10) used 68 vCPU-minutes.", "A calculation may also rest on runs that weren't added for it."]}}